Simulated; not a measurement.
{"formula": "LiMn(SO4)(OH)", "space_group": "P2_1/c", "property": "infrared spectrum", "method": {"name": "r²SCAN+U (U = 1.7 eV on Mn), from the harmonic vibrations at Γ and the Born charges, with those charges from Berry phases, and with the electronic permittivity in HSE06", "program": "dft", "known_error": "In our tests of r²SCAN on 200 measured infrared and Raman lines of 41 crystals, half of the frequencies were within 1.6% and nine in ten within 7%, soft ones worst, but no intensity was compared with a measurement; none of those tests was on a magnet."}, "notes": ["In our tests HSE06's electronic permittivity was 5% below the measured one in MnO, and 7 to 25% below PBEsol+U's in four oxides.", "By symmetry, the optical modes are 27Ag + 27Bg, seen in Raman spectra alone; and 26Au + 25Bu, seen in infrared spectra alone.", "Only a few kinds of bond are examined in naming a mode's motion, so it may also stretch others.", "The lines are at their harmonic, transverse frequencies. Stability away from Γ wasn't calculated. Intensities are areas, averaged over directions and for a mole of the formula as it's written. A relative one has the largest as 100, and is null where symmetry forbids the line. Brackets give the direction of the field that is absorbed. Only the main shares of the kinetic energy are given.", "Harmonic stretches of bonds to H lie several per cent above the real ones.", "The remaining notes are on the crystal's structure and ground state.", "In our tests on oxides of divalent Mn or Ni, the gap in r²SCAN with a U was mostly too narrow, by up to 1.8 eV.", "r²SCAN+U can choose the wrong magnetic order, or give one to a crystal that really has none."], "caution": "Some of these results are doubtful; see the notes after them.", "structure": {"cell": {"a": 9.669, "b": 5.541, "c": 7.576, "beta": 109.87}, "sites": [["Li", "4e", 0.078, 0.0644, 0.3154], ["Mn", "4e", 0.4392, 0.2327, 0.371], ["H", "4e", 0.3249, 0.5039, 0.0927], ["S", "4e", 0.2055, 0.5643, 0.5094], ["O", "4e", 0.0961, 0.0831, 0.8662], ["O", "4e", 0.1522, 0.6866, 0.0057], ["O", "4e", 0.2324, 0.0429, 0.1979], ["O", "4e", 0.3471, 0.5627, 0.4703], ["O", "4e", 0.4218, 0.0691, 0.6241]], "relaxed_in": "r²SCAN+U (U = 1.7 eV on Mn)", "starting_structure": "a measured one from the Crystallography Open Database"}, "values": {"infrared_active_lines": 51, "strongest_line_cm-1": 1106, "its_intensity_km_per_mol": 811, "total_intensity_km_per_mol": 5256, "highest_polar_longitudinal_frequency_cm-1": 3590, "lines": [{"frequency_cm-1": 85, "symmetry": "Au (∥ b)", "relative_intensity": 0, "raman_active": false, "kinetic_energy": "O 55%, Mn 32%"}, {"frequency_cm-1": 93, "symmetry": "Ag", "relative_intensity": null, "raman_active": true, "kinetic_energy": "O 54%, S 26%", "motion": "shifts SO₄ groups"}, {"frequency_cm-1": 97, "symmetry": "Bg", "relative_intensity": null, "raman_active": true, "kinetic_energy": "O 66%, S 24%", "motion": "shifts SO₄ groups"}, {"frequency_cm-1": 101, "symmetry": "Bg", "relative_intensity": null, "raman_active": true, "kinetic_energy": "O 40%, Mn 38%, S 17%"}, {"frequency_cm-1": 106, "symmetry": "Bu (⊥ b)", "relative_intensity": 3, "raman_active": false, "kinetic_energy": "Mn 43%, O 41%"}, {"frequency_cm-1": 115, "symmetry": "Au (∥ b)", "relative_intensity": 3, "raman_active": false, "kinetic_energy": "O 55%, Mn 31%"}, {"frequency_cm-1": 121, "symmetry": "Ag", "relative_intensity": null, "raman_active": true, "kinetic_energy": "O 51%, Mn 23%, S 20%"}, {"frequency_cm-1": 125, "symmetry": "Bu (⊥ b)", "relative_intensity": 0, "raman_active": false, "kinetic_energy": "Mn 44%, O 40%"}, {"frequency_cm-1": 126, "symmetry": "Au (∥ b)", "relative_intensity": 0, "raman_active": false, "kinetic_energy": "Mn 52%, O 43%"}, {"frequency_cm-1": 130, "symmetry": "Ag", "relative_intensity": null, "raman_active": true, "kinetic_energy": "Mn 60%, O 29%"}, {"frequency_cm-1": 138, "symmetry": "Bg", "relative_intensity": null, "raman_active": true, "kinetic_energy": "O 55%, Mn 29%"}, {"frequency_cm-1": 142, "symmetry": "Ag", "relative_intensity": null, "raman_active": true, "kinetic_energy": "Mn 73%, O 21%"}, {"frequency_cm-1": 145, "symmetry": "Au (∥ b)", "relative_intensity": 0, "raman_active": false, "kinetic_energy": "O 63%, S 21%", "motion": "shifts SO₄ groups"}, {"frequency_cm-1": 145, "symmetry": "Bu (⊥ b)", "relative_intensity": 5, "raman_active": false, "kinetic_energy": "O 49%, Mn 33%"}, {"frequency_cm-1": 148, "symmetry": "Bg", "relative_intensity": null, "raman_active": true, "kinetic_energy": "O 81%", "motion": "turns SO₄ groups"}, {"frequency_cm-1": 150, "symmetry": "Ag", "relative_intensity": null, "raman_active": true, "kinetic_energy": "O 80%", "motion": "turns SO₄ groups"}, {"frequency_cm-1": 167, "symmetry": "Bg", "relative_intensity": null, "raman_active": true, "kinetic_energy": "Mn 54%, O 30%"}, {"frequency_cm-1": 168, "symmetry": "Au (∥ b)", "relative_intensity": 1, "raman_active": false, "kinetic_energy": "O 69%, S 29%", "motion": "shifts SO₄ groups"}, {"frequency_cm-1": 171, "symmetry": "Bu (⊥ b)", "relative_intensity": 2, "raman_active": false, "kinetic_energy": "O 87%", "motion": "turns SO₄ groups"}, {"frequency_cm-1": 176, "symmetry": "Bg", "relative_intensity": null, "raman_active": true, "kinetic_energy": "O 79%"}, {"frequency_cm-1": 179, "symmetry": "Ag", "relative_intensity": null, "raman_active": true, "kinetic_energy": "O 50%, Mn 41%"}, {"frequency_cm-1": 182, "symmetry": "Ag", "relative_intensity": null, "raman_active": true, "kinetic_energy": "O 63%, Mn 34%", "motion": "turns SO₄ groups"}, {"frequency_cm-1": 183, "symmetry": "Bu (⊥ b)", "relative_intensity": 8, "raman_active": false, "kinetic_energy": "O 51%, Mn 37%"}, {"frequency_cm-1": 185, "symmetry": "Au (∥ b)", "relative_intensity": 0, "raman_active": false, "kinetic_energy": "O 58%, Mn 36%"}, {"frequency_cm-1": 200, "symmetry": "Bg", "relative_intensity": null, "raman_active": true, "kinetic_energy": "O 79%, Mn 18%", "motion": "turns SO₄ groups"}, {"frequency_cm-1": 204, "symmetry": "Ag", "relative_intensity": null, "raman_active": true, "kinetic_energy": "O 68%, Mn 16%, S 15%"}, {"frequency_cm-1": 207, "symmetry": "Bg", "relative_intensity": null, "raman_active": true, "kinetic_energy": "O 49%, Mn 45%"}, {"frequency_cm-1": 209, "symmetry": "Au (∥ b)", "relative_intensity": 2, "raman_active": false, "kinetic_energy": "O 78%, Mn 17%", "motion": "turns SO₄ groups"}, {"frequency_cm-1": 212, "symmetry": "Au (∥ b)", "relative_intensity": 2, "raman_active": false, "kinetic_energy": "O 50%, Mn 41%"}, {"frequency_cm-1": 217, "symmetry": "Bu (⊥ b)", "relative_intensity": 2, "raman_active": false, "kinetic_energy": "O 84%", "motion": "turns SO₄ groups"}, {"frequency_cm-1": 229, "symmetry": "Bg", "relative_intensity": null, "raman_active": true, "kinetic_energy": "O 46%, Mn 41%", "motion": "stretches Mn–O"}, {"frequency_cm-1": 236, "symmetry": "Ag", "relative_intensity": null, "raman_active": true, "kinetic_energy": "O 79%", "motion": "turns SO₄ groups"}, {"frequency_cm-1": 237, "symmetry": "Bu (⊥ b)", "relative_intensity": 3, "raman_active": false, "kinetic_energy": "O 82%", "motion": "turns SO₄ groups"}, {"frequency_cm-1": 291, "symmetry": "Ag", "relative_intensity": null, "raman_active": true, "kinetic_energy": "O 88%", "motion": "shifts OH groups"}, {"frequency_cm-1": 313, "symmetry": "Au (∥ b)", "relative_intensity": 3, "raman_active": false, "kinetic_energy": "Li 81%, O 17%"}, {"frequency_cm-1": 314, "symmetry": "Bu (⊥ b)", "relative_intensity": 31, "raman_active": false, "kinetic_energy": "Li 62%, O 33%"}, {"frequency_cm-1": 325, "symmetry": "Ag", "relative_intensity": null, "raman_active": true, "kinetic_energy": "Li 68%, O 27%"}, {"frequency_cm-1": 326, "symmetry": "Bg", "relative_intensity": null, "raman_active": true, "kinetic_energy": "O 90%", "motion": "shifts OH groups"}, {"frequency_cm-1": 329, "symmetry": "Ag", "relative_intensity": null, "raman_active": true, "kinetic_energy": "O 74%", "motion": "shifts OH groups"}, {"frequency_cm-1": 336, "symmetry": "Au (∥ b)", "relative_intensity": 0, "raman_active": false, "kinetic_energy": "O 66%, Mn 24%", "motion": "shifts OH groups"}, {"frequency_cm-1": 339, "symmetry": "Bu (⊥ b)", "relative_intensity": 4, "raman_active": false, "kinetic_energy": "O 60%, Li 27%", "motion": "shifts OH groups"}, {"frequency_cm-1": 349, "symmetry": "Bg", "relative_intensity": null, "raman_active": true, "kinetic_energy": "Li 73%, O 23%"}, {"frequency_cm-1": 356, "symmetry": "Au (∥ b)", "relative_intensity": 3, "raman_active": false, "kinetic_energy": "O 73%, Li 18%", "motion": "shifts OH groups"}, {"frequency_cm-1": 360, "symmetry": "Ag", "relative_intensity": null, "raman_active": true, "kinetic_energy": "Li 76%, O 21%"}, {"frequency_cm-1": 360, "symmetry": "Bg", "relative_intensity": null, "raman_active": true, "kinetic_energy": "O 54%, Mn 37%", "motion": "stretches Mn–O"}, {"frequency_cm-1": 362, "symmetry": "Bu (⊥ b)", "relative_intensity": 28, "raman_active": false, "kinetic_energy": "O 71%, Mn 22%", "motion": "shifts OH groups"}, {"frequency_cm-1": 365, "symmetry": "Au (∥ b)", "relative_intensity": 41, "raman_active": false, "kinetic_energy": "Li 48%, O 44%"}, {"frequency_cm-1": 386, "symmetry": "Au (∥ b)", "relative_intensity": 1, "raman_active": false, "kinetic_energy": "O 72%", "motion": "shifts OH groups"}, {"frequency_cm-1": 405, "symmetry": "Bu (⊥ b)", "relative_intensity": 7, "raman_active": false, "kinetic_energy": "Li 65%, O 32%"}, {"frequency_cm-1": 407, "symmetry": "Ag", "relative_intensity": null, "raman_active": true, "kinetic_energy": "Li 72%, O 26%"}, {"frequency_cm-1": 413, "symmetry": "Bu (⊥ b)", "relative_intensity": 11, "raman_active": false, "kinetic_energy": "O 76%, Li 17%", "motion": "stretches Mn–O"}, {"frequency_cm-1": 420, "symmetry": "Bg", "relative_intensity": null, "raman_active": true, "kinetic_energy": "Li 86%"}, {"frequency_cm-1": 422, "symmetry": "Bg", "relative_intensity": null, "raman_active": true, "kinetic_energy": "Li 78%, O 20%"}, {"frequency_cm-1": 422, "symmetry": "Au (∥ b)", "relative_intensity": 2, "raman_active": false, "kinetic_energy": "Li 81%, O 15%"}, {"frequency_cm-1": 442, "symmetry": "Ag", "relative_intensity": null, "raman_active": true, "kinetic_energy": "O 87%", "motion": "shifts OH groups"}, {"frequency_cm-1": 445, "symmetry": "Bu (⊥ b)", "relative_intensity": 14, "raman_active": false, "kinetic_energy": "Li 56%, O 39%"}, {"frequency_cm-1": 453, "symmetry": "Ag", "relative_intensity": null, "raman_active": true, "kinetic_energy": "O 89%", "motion": "bends SO₄ groups"}, {"frequency_cm-1": 454, "symmetry": "Bg", "relative_intensity": null, "raman_active": true, "kinetic_energy": "O 89%", "motion": "shifts OH groups"}, {"frequency_cm-1": 460, "symmetry": "Bg", "relative_intensity": null, "raman_active": true, "kinetic_energy": "O 94%", "motion": "bends SO₄ groups"}, {"frequency_cm-1": 466, "symmetry": "Au (∥ b)", "relative_intensity": 0, "raman_active": false, "kinetic_energy": "O 95%", "motion": "bends SO₄ groups"}, {"frequency_cm-1": 469, "symmetry": "Bu (⊥ b)", "relative_intensity": 0, "raman_active": false, "kinetic_energy": "O 80%, Li 17%", "motion": "bends SO₄ groups"}, {"frequency_cm-1": 493, "symmetry": "Au (∥ b)", "relative_intensity": 1, "raman_active": false, "kinetic_energy": "O 89%", "motion": "bends SO₄ groups"}, {"frequency_cm-1": 494, "symmetry": "Bg", "relative_intensity": null, "raman_active": true, "kinetic_energy": "O 87%", "motion": "bends SO₄ groups"}, {"frequency_cm-1": 499, "symmetry": "Ag", "relative_intensity": null, "raman_active": true, "kinetic_energy": "O 81%, Li 17%", "motion": "bends SO₄ groups"}, {"frequency_cm-1": 504, "symmetry": "Bu (⊥ b)", "relative_intensity": 4, "raman_active": false, "kinetic_energy": "O 78%, Li 18%", "motion": "bends SO₄ groups"}, {"frequency_cm-1": 601, "symmetry": "Bu (⊥ b)", "relative_intensity": 5, "raman_active": false, "kinetic_energy": "O 75%, S 24%", "motion": "bends SO₄ groups"}, {"frequency_cm-1": 604, "symmetry": "Ag", "relative_intensity": null, "raman_active": true, "kinetic_energy": "O 75%, S 23%", "motion": "bends SO₄ groups"}, {"frequency_cm-1": 605, "symmetry": "Au (∥ b)", "relative_intensity": 9, "raman_active": false, "kinetic_energy": "O 76%, S 22%", "motion": "bends SO₄ groups"}, {"frequency_cm-1": 612, "symmetry": "Bg", "relative_intensity": null, "raman_active": true, "kinetic_energy": "O 74%, S 21%", "motion": "bends SO₄ groups"}, {"frequency_cm-1": 616, "symmetry": "Bu (⊥ b)", "relative_intensity": 4, "raman_active": false, "kinetic_energy": "O 72%, S 22%", "motion": "bends SO₄ groups"}, {"frequency_cm-1": 617, "symmetry": "Ag", "relative_intensity": null, "raman_active": true, "kinetic_energy": "O 73%, S 21%", "motion": "bends SO₄ groups"}, {"frequency_cm-1": 624, "symmetry": "Bg", "relative_intensity": null, "raman_active": true, "kinetic_energy": "O 71%, S 21%", "motion": "bends SO₄ groups"}, {"frequency_cm-1": 625, "symmetry": "Au (∥ b)", "relative_intensity": 0, "raman_active": false, "kinetic_energy": "O 77%, S 19%", "motion": "bends SO₄ groups"}, {"frequency_cm-1": 630, "symmetry": "Au (∥ b)", "relative_intensity": 4, "raman_active": false, "kinetic_energy": "O 77%, S 20%", "motion": "bends SO₄ groups"}, {"frequency_cm-1": 636, "symmetry": "Bu (⊥ b)", "relative_intensity": 8, "raman_active": false, "kinetic_energy": "O 75%, S 18%", "motion": "bends SO₄ groups"}, {"frequency_cm-1": 638, "symmetry": "Bg", "relative_intensity": null, "raman_active": true, "kinetic_energy": "O 79%, S 19%", "motion": "bends SO₄ groups"}, {"frequency_cm-1": 641, "symmetry": "Ag", "relative_intensity": null, "raman_active": true, "kinetic_energy": "O 83%, S 16%", "motion": "bends SO₄ groups"}, {"frequency_cm-1": 853, "symmetry": "Ag", "relative_intensity": null, "raman_active": true, "kinetic_energy": "H 93%", "motion": "turns OH groups"}, {"frequency_cm-1": 857, "symmetry": "Au (∥ b)", "relative_intensity": 0, "raman_active": false, "kinetic_energy": "H 91%", "motion": "turns OH groups"}, {"frequency_cm-1": 858, "symmetry": "Bu (⊥ b)", "relative_intensity": 21, "raman_active": false, "kinetic_energy": "H 92%", "motion": "turns OH groups"}, {"frequency_cm-1": 859, "symmetry": "Bg", "relative_intensity": null, "raman_active": true, "kinetic_energy": "H 91%", "motion": "turns OH groups"}, {"frequency_cm-1": 911, "symmetry": "Bg", "relative_intensity": null, "raman_active": true, "kinetic_energy": "H 92%", "motion": "turns OH groups"}, {"frequency_cm-1": 917, "symmetry": "Ag", "relative_intensity": null, "raman_active": true, "kinetic_energy": "H 92%", "motion": "turns OH groups"}, {"frequency_cm-1": 918, "symmetry": "Au (∥ b)", "relative_intensity": 28, "raman_active": false, "kinetic_energy": "H 88%", "motion": "turns OH groups"}, {"frequency_cm-1": 919, "symmetry": "Bu (⊥ b)", "relative_intensity": 3, "raman_active": false, "kinetic_energy": "H 92%", "motion": "turns OH groups"}, {"frequency_cm-1": 979, "symmetry": "Au (∥ b)", "relative_intensity": 0, "raman_active": false, "kinetic_energy": "O 95%", "motion": "stretches S–O"}, {"frequency_cm-1": 981, "symmetry": "Bu (⊥ b)", "relative_intensity": 13, "raman_active": false, "kinetic_energy": "O 93%", "motion": "stretches S–O"}, {"frequency_cm-1": 988, "symmetry": "Bg", "relative_intensity": null, "raman_active": true, "kinetic_energy": "O 97%", "motion": "stretches S–O symmetrically"}, {"frequency_cm-1": 988, "symmetry": "Ag", "relative_intensity": null, "raman_active": true, "kinetic_energy": "O 98%", "motion": "stretches S–O symmetrically"}, {"frequency_cm-1": 1055, "symmetry": "Bu (⊥ b)", "relative_intensity": 84, "raman_active": false, "kinetic_energy": "O 59%, S 38%", "motion": "stretches S–O antisymmetrically"}, {"frequency_cm-1": 1065, "symmetry": "Au (∥ b)", "relative_intensity": 0, "raman_active": false, "kinetic_energy": "O 55%, S 38%", "motion": "stretches S–O antisymmetrically"}, {"frequency_cm-1": 1069, "symmetry": "Ag", "relative_intensity": null, "raman_active": true, "kinetic_energy": "O 56%, S 42%", "motion": "stretches S–O antisymmetrically"}, {"frequency_cm-1": 1101, "symmetry": "Bg", "relative_intensity": null, "raman_active": true, "kinetic_energy": "O 54%, S 42%", "motion": "stretches S–O antisymmetrically"}, {"frequency_cm-1": 1106, "symmetry": "Bu (⊥ b)", "relative_intensity": 100, "raman_active": false, "kinetic_energy": "O 56%, S 44%", "motion": "stretches S–O antisymmetrically"}, {"frequency_cm-1": 1132, "symmetry": "Bg", "relative_intensity": null, "raman_active": true, "kinetic_energy": "O 54%, S 43%", "motion": "stretches S–O antisymmetrically"}, {"frequency_cm-1": 1137, "symmetry": "Ag", "relative_intensity": null, "raman_active": true, "kinetic_energy": "O 54%, S 44%", "motion": "stretches S–O antisymmetrically"}, {"frequency_cm-1": 1148, "symmetry": "Au (∥ b)", "relative_intensity": 84, "raman_active": false, "kinetic_energy": "O 54%, S 45%", "motion": "stretches S–O antisymmetrically"}, {"frequency_cm-1": 1159, "symmetry": "Bu (⊥ b)", "relative_intensity": 6, "raman_active": false, "kinetic_energy": "O 54%, S 45%", "motion": "stretches S–O antisymmetrically"}, {"frequency_cm-1": 1163, "symmetry": "Bg", "relative_intensity": null, "raman_active": true, "kinetic_energy": "O 55%, S 44%", "motion": "stretches S–O antisymmetrically"}, {"frequency_cm-1": 1165, "symmetry": "Au (∥ b)", "relative_intensity": 3, "raman_active": false, "kinetic_energy": "O 55%, S 44%", "motion": "stretches S–O antisymmetrically"}, {"frequency_cm-1": 1168, "symmetry": "Ag", "relative_intensity": null, "raman_active": true, "kinetic_energy": "O 54%, S 45%", "motion": "stretches S–O antisymmetrically"}, {"frequency_cm-1": 3578, "symmetry": "Au (∥ b)", "relative_intensity": 38, "raman_active": false, "kinetic_energy": "H 94%", "motion": "stretches O–H"}, {"frequency_cm-1": 3578, "symmetry": "Bu (⊥ b)", "relative_intensity": 51, "raman_active": false, "kinetic_energy": "H 94%", "motion": "stretches O–H"}, {"frequency_cm-1": 3579, "symmetry": "Bg", "relative_intensity": null, "raman_active": true, "kinetic_energy": "H 94%", "motion": "stretches O–H"}, {"frequency_cm-1": 3589, "symmetry": "Ag", "relative_intensity": null, "raman_active": true, "kinetic_energy": "H 94%", "motion": "stretches O–H"}]}, "ground_state": {"method": "r²SCAN+U", "program": "dft", "energy_above_hull_meV_per_atom": 0, "magnetic_order": "antiferromagnetic"}, "notes_on_the_results": {"notes": ["The second strongest line, at 1055 cm⁻¹, is 84% as strong as the strongest, so a small error could make them change places.", "The Born charges, as means over directions and each element's atoms, are 1.18 for Li, 2.30 for Mn, 0.48 for H, 3.53 for S and −1.50 for O. A line's dipole needn't follow from the mean Born charges, since their principal values run from 0.27 to 0.86 for H and from −2.44 to −0.86 for O."]}, "run_times": {"this_property": ["r²SCAN+U finite-difference Γ-point phonons with their ground state (36 atoms, 24 k-points, spin-polarised): 25 min on 16 vCPUs (Intel Xeon).", "r²SCAN+U single point with Berry-phase polarisation, 55 runs (36 atoms, 36 k-points, spin-polarised): 10 to 41 s each on 16 vCPUs, summing to 21 min.", "HSE06 single point (36 atoms, 9 k-points, spin-polarised): 34 s on 16 vCPUs (Intel Xeon).", "HSE06 DFPT permittivity and Born charges with their ground state (36 atoms, 9 k-points, further k-points of its own for the field's response, spin-polarised): 5.6 min on 32 vCPUs (Intel Xeon).", "Together these used 15 vCPU-hours."]}}